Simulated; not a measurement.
{"step": "Ti(NH2)Cl* + H* → Ti(NH2)* + HCl*", "face": "TiN(100)", "about": "Part of a network of reactions for the thermal atomic layer deposition of TiN on itself. The slab was cut from the crystal at rev-vdW-DF2's lattice (a = 4.230 Å), and is 6.4 Å thick, with its lowest 50% of atoms held and N and Ti outermost. In rev-vdW-DF2 it had the lowest surface energy of 6 endings with the film's own formula, of 6 low-index faces that aren't polar, each in its smallest cell. In rev-vdW-DF2's tests of this slab with Cl, CO and an adatom, a finer k-mesh than the energies' moved an energy of adsorption by up to 0.03 eV (1.4%), a wider cell (where the site was the same) by 0.010 eV (0.5%), and more held layers by 0.12 eV (6.2%), where the percentages are of those energies' mean size. Its low work function can bring the program's warning of density in the vacuum, but 7.5 Å more vacuum moved the energies of NH₃, NH₂ and Br by under 0.001 eV (0.1% of their binding). Vibrations are taken on a rigid slab, so by the reduced mass the stretch of a bond to one of its N, other than H's, can be a quarter or more too low.", "method": "Plane-wave PAW DFT in our DFT code. rev-vdW-DF2 made the structures and vibrations, from starts that learned potentials proposed, and r²SCAN+rVV10, optB88-vdW and RPBE are single points on those structures. optB88-vdW is close kin to rev-vdW-DF2, so their agreement shows little, and RPBE has no dispersion, so it binds large fragments too weakly. A star marks what is adsorbed. Each fragment is alone in its cell on a clean face, where a film that grows is crowded and rough. Energies are electronic, with no zero-point energy unless they say so. The slab is Ti48N48, with its lowest 48 atoms held, in a cell of 1.07 nm² by 22.5 Å, with a dipole correction. Its k-mesh is 2×2 shifted for structures and 3×3 for energies, which are extrapolated from a Gaussian smearing of 0.2 eV. Each energy had a search for lower electronic states. rev-vdW-DF2's also tested for a magnet, and the other methods have spin only where it found one. Reactants and products are each at their lowest found, and apart, from runs that aren't among those timed here.", "search": "The learned potential PET-MAD began 36 scans and 80 guesses with the bonds half made, and refined the lowest. Another learned potential climbed from 32 copies of the lowest tops.", "known_errors": ["Against 9 binding energies of H, O and small molecules on Ru, Rh and Ir, derived from measurements, the mean absolute error was 0.33 eV (29% of the mean size) in rev-vdW-DF2, 0.49 (43%) in r²SCAN+rVV10, 0.33 (29%) in optB88-vdW and 0.29 (25%) in RPBE. In rev-vdW-DF2, all of them were too strong. RPBE's error is mostly that of NH₃ and two alkanes, which it binds too weakly or not at all. In rev-vdW-DF2, 7 differences between them of over 0.2 eV (0.61 on average) were 25% off, and 100% had the right sign. So rev-vdW-DF2 missed our pass mark (0.2 eV and 25%, with differences under 50% off and 85% right in sign). Trends between faces are barely tested. No measured case had a halogen, a precursor or a large ligand, or was on Mo or a compound.", "In all 26 whole reactions that were checked against tabulated enthalpies (of metal halides, carbonyls and RuO₄), all four methods put the way from the gaseous precursor to the film too far uphill, by a mean 1.6 to 1.9 eV a molecule (47% to 57% of the mean size). Their spread doesn't show this error, and how it's shared among the steps is unknown.", "A random 162 steps were searched again on PET-MAD alone, about three times as hard and from another seed. In rev-vdW-DF2 its top was over 0.1 eV lower (about 14% of a typical barrier) in 24, and that much higher in 11. Only 10 of the lower ones were converged saddles that lead to the products, and those were at most 0.5 eV lower.", "As a test of the program alone, VASP made r²SCAN+rVV10 single points on the same structures for 1099 steps of smaller fragments without spin. Its barriers differed from our DFT code's by a mean 0.004 eV (0.6% of their mean size), and by at most 0.03."], "outcome": "Its barrier is unknown, which doesn't show that the step is slow. DFT converged no saddle on the lowest proposed path, and gave no sound estimate of its top.", "notes": ["HCl* has no energy, as it relaxed to Cl* + H*."], "run_times": ["a search for a fragment's poses with the learned potential PET-MAD (101 atoms): 298 s on 16 vCPUs (Intel Xeon).", "a search for a step's saddles with the learned potential PET-MAD (102 atoms): 1,705 s on 16 vCPUs (AMD EPYC).", "rev-vdW-DF2 search for a saddle and its ends in our DFT code, with the learned potential PET-MAD choosing the steps (102 atoms): 29,243 s on 16 vCPUs (Intel Xeon).", "rev-vdW-DF2 relaxation of a slab in our DFT code (96 atoms): 72 s on 16 vCPUs (Intel Xeon).", "rev-vdW-DF2 single point on a slab in our DFT code, with a search for lower electronic states, 2 runs (96 atoms): 53 to 339 s each on 16 vCPUs (AMD EPYC, Intel Xeon).", "r²SCAN+rVV10 single point on a slab in our DFT code, with a search for lower electronic states (96 atoms): 141 s on 16 vCPUs (AMD EPYC).", "optB88-vdW single point on a slab in our DFT code, with a search for lower electronic states (96 atoms): 53 s on 16 vCPUs (AMD EPYC).", "RPBE single point on a slab in our DFT code, with a search for lower electronic states (96 atoms): 125 s on 16 vCPUs (Intel Xeon).", "searches for saddles and their ends with a learned potential, and not DFT (102 atoms): 43 s on one shared H100.", "rev-vdW-DF2 relaxation of a held top in our DFT code, with the learned potential PET-MAD choosing the steps (102 atoms): 538 s on 16 vCPUs (AMD EPYC)."]}